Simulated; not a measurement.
{"formula": "BaCuGa3", "space_group": "Cmcm", "property": "optical response and colour of a metal", "method": {"name": "r²SCAN", "program": "dft", "known_error": "In our tests on 21 metals, its reflectance near 633 nm missed the measured one by 4 percentage points in the median, but by 19 to 28 in copper, TiN and AuAl₂, and in an earlier test by 38 in VN."}, "notes": ["The spectrum is that of independent particles, without local fields or spin–orbit coupling. The free electrons' damping isn't calculated, but taken as 0.1 eV. The transitions between bands are smeared by 0.1 eV, and their lifetimes, which would smooth peaks and dips, are left out.", "A reflectance is a flat surface's at normal incidence, and the colour is that of its mirror reflection in daylight. They and ε are means over polarisations. The film is free-standing and has that mean ε, and the sunlight is AM1.5G. The sphere is far smaller than the wavelength, and a value for a range is a mean over photon energy. The dip is the lowest clear local minimum from 390 to 750 nm, and its place is only rough.", "r²SCAN puts the filled d bands of Cu too high, so any transitions from them begin too low, in a true metal by some tenths of an eV.", "The lowest plasmon is taken as the first energy at which ε₁ rises through zero with an ε₂ under 2, or under 5 if that zero is sharp. The strongest peak of energy loss can lie far higher. Over 8 eV ε₁ often grazes zero, so the plasmon can be many eV wide, and another zero could have counted. Its energy hasn't been tested against measurement."], "values": {"unscreened_plasma_energy_of_free_electrons_eV": 4.92, "least_unscreened_plasma_energy_over_polarisations_eV": 4.4, "polarisation_of_plasmon_and_onset": "along c", "lowest_plasmon_eV": 11.73, "interband_onset_eV": null, "reflectance_percent": {"450 nm": 50, "550 nm": 52, "633 nm": 57, "650 nm": 58}, "permittivity_at_633_nm": {"ε1": -6.7, "ε2": 15}, "dip_in_reflectance": {"wavelength_nm": 480, "reflectance_percent": 48}, "interband_ε2": {"0.5 eV": 52, "0.75 eV": 47, "1 eV": 33, "1.25 eV": 27, "1.5 eV": 23, "2 eV": 14, "3 eV": 13, "5 eV": 6.1}, "plasmonic_quality_−ε1/ε2_at_633_nm": 0.43, "colour_CIELAB": {"L*": 78, "a*": 3, "b*": 3, "C*": 4}, "sunlight_absorbed_by_an_opaque_piece_percent": 38, "daylight_through_a_10_nm_film_percent": 31, "width_of_hyperbolic_range_eV": 0.0, "absorption_of_a_small_sphere_in_water_um2_per_um3": {"400 to 700 nm": 18, "700 to 1350 nm": 5.5}, "mean_interband_ε2_from_800_to_2500_nm": 36}, "structure": {"cell": {"a": 6.392, "b": 10.752, "c": 6.179}, "sites": [["Ba", "4c", 0, 0.243, 0.25], ["Cu", "4c", 0, 0.8876, 0.25], ["Ga", "4c", 0, 0.6436, 0.25], ["Ga", "8e", 0.2577, 0, 0]], "relaxed_in": "r²SCAN", "starting_structure": "a calculated one from the Alexandria database"}, "ground_state": {"method": "r²SCAN", "program": "dft", "energy_above_hull_meV_per_atom": 42, "magnetic_order": "none"}, "notes_on_the_results": {"notes": ["The free electrons' plasma energy is 4.92 eV (4.8 along a, 4.4 along b and 5.5 along c). The plasmon is given for light polarised along c, where the crystal conducts best. With the transitions between bands, the lowest plasmon lies at 11.73 eV, where that polarisation's ε₁ rises through zero and ε₂, with the free electrons' part, is 0.55.", "For light polarised along c, the ε₂ of the transitions between bands is already over 1 at 0.3 eV, the lowest energy that is looked at, so no onset is given. A clear window, in which it stays under 1 just above the plasmon, is looked for only where the plasmon lies under 5 eV.", "At 633 nm, by axis, ε is −9.5 + 18i along a, −0.34 + 9.3i along b and −10 + 19i along c. Depending on the polarisation, it reflects 64% along a, 42% along b and 65% along c, a contrast of 23 points.", "The absorption of a small sphere of it in water has no strong, clear peak between 0.5 and 5 eV, but rises to 89 μm² per μm³ by 5 eV. The sphere's plasmon needs ε₁ near −3.5 and a small ε₂.", "From 1.98 eV to 3.71 eV, ε₁ is negative for one polarisation and positive for another. But to count as hyperbolic it has to be larger in size than ε₂ in both, and no such range is 0.05 eV wide. Within that stretch it comes nearest at 2.20 eV, where ε is −7.6 + 14i along a, 3.6 + 11i along b and −6.5 + 14i along c."]}, "run_times": {"this_property": ["r²SCAN single point with independent-particle optics (10 atoms, 300 k-points, 150-point k-mesh for the optics, 141 bands, k·p interpolation between the k-points): 1.8 min on 4 vCPUs (AMD EPYC)."]}}